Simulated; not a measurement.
{"formula": "RbTiNbO5", "space_group": "Pnma", "property": "refractive index and optical absorption", "method": {"name": "r²SCAN by independent particles, moved to HSE06's gap, without excitons, local fields, phonons or spin–orbit coupling", "program": "dft", "known_error": "In our tests on 54 crystals with direct gaps over 1.2 eV, it missed the refractive index measured below the gap by 3% on average, while Abbe numbers were about a quarter too high, and absorption near the edge was often only half the measured."}, "notes": ["The onsets share the error of HSE06's gap. In our tests on 35 oxides of early transition metals to which it gave over 4 eV, HSE06's gap was always wider than the measured one, mostly an edge of absorption, by 1.0 eV on average.", "The remaining notes are on the crystal's structure and ground state.", "In a wide-gap oxide of Ti, V, Nb, Ta, Mo or W, the gap in r²SCAN is typically 0 to 15% below the measured edge of absorption, by our tests."], "structure": {"cell": {"a": 6.454, "b": 3.807, "c": 19.049}, "sites": [["Rb", "4c", 0.2149, 0.25, 0.1938], ["Ti", "4c", 0.1804, 0.25, 0.5328], ["Nb", "4c", 0.2269, 0.25, 0.894], ["O", "4c", 0.0315, 0.25, 0.6163], ["O", "4c", 0.1587, 0.25, 0.8035], ["O", "4c", 0.2641, 0.25, 0.4234], ["O", "4c", 0.3556, 0.25, 0.0099], ["O", "4c", 0.4324, 0.25, 0.5706]], "relaxed_in": "r²SCAN", "starting_structure": "a calculated one from the Materials Project"}, "values": {"refractive_index_at_long_wavelengths": 2.01, "electronic_permittivity": 4.05, "refractive_index_at_589_nm": 2.07, "refractive_index_at_589_nm_by_polarisation": {"along a": 2.13, "along b": 2.03, "along c": 2.04}, "birefringence_at_long_wavelengths": 0.092, "birefringence_at_589_nm": 0.101, "abbe_number": 26, "onset_of_direct_absorption_at_1_per_μm_eV": 4.64, "onset_above_band_gap_eV": 0.22, "onset_of_direct_absorption_at_10_per_μm_eV": 5.0, "direct_absorption_at_589_nm_per_μm": 0, "efficiency_of_an_ideal_solar_cell_0.5_μm_thick_by_direct_absorption_percent": 0.0}, "ground_state": {"method": "r²SCAN", "program": "dft", "energy_above_hull_meV_per_atom": 0, "magnetic_order": "none"}, "notes_on_the_results": {"notes": ["Every transition is moved up by 1.13 eV, which makes the least direct gap 4.61 eV, as in HSE06. The band gap in HSE06 is 4.42 eV, and without phonons nothing is absorbed between the two.", "The transition across r²SCAN's least direct gap, at Γ, is weak: its Kane energy 2|p|²/m is 0.39 eV, as a mean over polarisations (0.00 along a, 1.2 along b and 0.00 along c). That is summed over the 2 transitions within about 0.03 eV of the lowest. The first transition at that point whose mean Kane energy is 1 eV or more lies 0.30 eV higher.", "Some polarisation reaches 1 per μm at 4.61 eV, and at 5.08 eV all of them do, a spread of 0.47 eV. By axis, it is first reached at 4.96 eV along a, 4.61 eV along b and 5.08 eV along c.", "Up to 12 eV, the mean ε₂, smoothed by 0.1 eV, has peaks of 6.9 at 5.9 eV, 4.3 at 8.3 eV, 4.2 at 9.3 eV and 3.5 at 10.9 eV."]}, "run_times": {"this_property": ["HSE06 single point with band energies (32 atoms, 15 k-points, bands at 7 k-points): 36 s on 16 vCPUs (Intel Xeon).", "r²SCAN single point with independent-particle optics (32 atoms, 36 k-points, 18-point k-mesh for the optics, 267 bands, k·p interpolation between the k-points): 4.5 min on 4 vCPUs (Intel Xeon).", "r²SCAN single point with independent-particle optics (32 atoms, 36 k-points, 1 k-point for the optics, 91 empty bands): 84 s on 4 vCPUs (Intel Xeon).", "Together these used 33 vCPU-minutes."]}}